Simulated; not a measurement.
{"formula": "Sc2Co3In9", "space_group": "Cmcm", "property": "relaxed structure and formation energy", "method": {"name": "r²SCAN", "program": "dft", "known_error": "On magnetic metals in our tests, it missed measured formation enthalpies by 0.08 eV per atom and volumes by 2% on average. Its competing phases and elements may have used any of our builds. Put on one zero, their energies agreed within 0.13 meV per atom in nine of ten, but about one magnetic run in fifty ended in another state."}, "notes": ["The hull is built from a list of measured and predicted phases of these elements, in the same method. Most of those were relaxed by a learned potential and then loosely by DFT, which in a few left the potential's cell as it was.", "In our tests the cohesive energies of 22 transition metals missed by 0.4 eV per atom on average, and a compound carries its elements' errors in proportion.", "The states at the Fermi level are averaged over about 0.1 eV.", "A label such as Co1 counts that element's sites, in the structure's order.", "The formation energy is relative to hcp Sc (ferromagnetic in r²SCAN, unlike the real metal; the moments lower that metal by about 40 meV per Sc atom), ferromagnetic fcc Co (lower in r²SCAN than its usual form) and tetragonal In.", "Our list of phases has no other structure of this formula, so none was compared.", "r²SCAN puts the magnetic metals Cr, Fe and Co too low in energy beside many of their compounds, so one that has been made can seem unstable, most of all where that element is among its competing phases. In our tests, the formation energies of CoSb, Co₂P, Zr₂Co, HfCo₂, FeGe, FeSi and Cr₃Si lay about 0.1 to 0.2 eV per atom above measured ones, but those of Pt's alloys with Cr or Fe (CrPt₃, FePt, FePt₃ and Fe₃Pt) lay about as far below.", "r²SCAN can give a metal moments that are too large, or that the real one lacks, and can choose the wrong order."], "values": {"formation_energy_eV_per_atom": -0.114, "energy_above_hull_meV_per_atom": 118, "cohesive_energy_eV_per_atom": 3.24, "band_gap_eV": 0.0, "states_at_fermi_level_per_eV_per_atom": 0.49, "unenhanced_sommerfeld_coefficient_mJ_per_K2_per_mol_of_atoms": 1.15, "density_g_per_cm3": 7.94, "volume_Å3_per_atom": 19.42, "magnetic_order": "ferrimagnetic", "kind_of_order_is_decided_in_this_method": true, "net_moment_μB_per_formula_unit": 0.3, "dimensions_of_bonding": 3, "is_polar": false, "nearest_neighbours_Å": {"Co–In": 2.61, "Sc–In": 3.04}, "neighbours": {"Sc": "11 In at 3.04 to 3.28 Å", "Co1 and Co2": "8 In at 2.61 to 2.79 Å", "In1 and In3": "2 Co at 2.61 to 2.62 Å (146 to 147° apart), 6 In at 2.98 to 3.31 Å and 2 Sc at 3.04 to 3.11 Å", "In2": "3 Co (1 at 2.66 and 2 at 2.78 Å), 5 In (2 at 3.01, 2 at 3.04 and 1 at 3.05 Å) and 2 Sc at 3.18 Å", "In4": "3 Co (1 at 2.64, 1 at 2.78 and 1 at 2.79 Å), 5 In at 2.98 to 3.04 Å and 3 Sc (2 at 3.14 and 1 at 3.28 Å)"}, "shortest_distances_of_other_pairs_Å": {"Sc–Co": 3.63}, "lowest_mixture_of_other_formulas": [{"formula": "ScIn4", "space_group": "Im-3m", "share_of_atoms": 0.714, "formation_energy_eV_per_atom": -0.324, "structure_is_from": "our own calculations"}, {"formula": "Co", "share_of_atoms": 0.191}, {"formula": "CoIn3", "space_group": "P4_2/mnm", "share_of_atoms": 0.095, "formation_energy_eV_per_atom": -0.011, "structure_is_from": "the Materials Project"}], "energy_above_that_mixture_meV_per_atom": 118}, "structure": {"cell": {"a": 13.694, "b": 7.917, "c": 10.033}, "sites": [["Sc", "8g", 0.1648, 0.1675, 0.25], ["Co", "4a", 0, 0, 0], ["Co", "8e", 0.3303, 0, 0], ["In", "4c", 0, 0.9071, 0.25], ["In", "8f", 0, 0.3262, 0.0654], ["In", "8g", 0.1198, 0.5435, 0.25], ["In", "16h", 0.1719, 0.1624, 0.5766]], "relaxed_in": "r²SCAN", "before_relaxation": {"source": "a guess, made by putting other elements into a known structure and scaling its cell", "space_group": "Cmcm", "cell": {"a": 13.557, "b": 7.928, "c": 9.789}, "sites": [["Sc", "8g", 0.1598, 0.1666, 0.25], ["Co", "4a", 0, 0, 0], ["Co", "8e", 0.3284, 0, 0], ["In", "4c", 0, 0.8807, 0.25], ["In", "8f", 0, 0.3296, 0.0446], ["In", "8g", 0.1105, 0.5492, 0.25], ["In", "16h", 0.1702, 0.1652, 0.5733]]}}, "notes_on_the_results": {"notes": ["DFT reaches this structure both by itself and after a learned potential has taken the relaxation's first steps. No distortion of lower symmetry was looked for, except any that an order of spins or orbitals brings, so the crystal may be unstable against one."]}, "run_times": {"relaxation_and_ground_state": ["The learned potential PET-OMat, first guess at the structure, which DFT may not use (28 atoms): 14 s on 4 vCPUs (AMD EPYC).", "r²SCAN single point, 4 runs (28 atoms, spin-polarised): from 80 s (3×3×3 k-mesh) to 13 min (90 k-points, light settings) on 16 vCPUs (Intel Xeon), summing to 17 min.", "r²SCAN relaxation, 4 runs (28 atoms, 5 steps): from 13 s (72 k-points) to 36 s (72 k-points, spin-polarised) on 16 vCPUs (AMD EPYC), summing to 85 s.", "r²SCAN single point, 3 runs (28 atoms): from 9 s (90 k-points, light settings) to 35 s (160 k-points, spin-polarised) on 16 vCPUs (AMD EPYC), summing to 59 s.", "r²SCAN single point with band energies (28 atoms, 160 k-points, bands at 97 k-points, spin-polarised): 2.3 min on 16 vCPUs (Intel Xeon).", "Together these used 5.9 vCPU-hours."]}}